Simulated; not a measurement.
{"formula": "RbSrCrO4", "space_group": "P2_1/m", "property": "effective masses", "method": {"name": "r²SCAN+U without spin–orbit coupling or phonons, as the bare bands' conductivity masses, averaged over each edge's carriers at 300 K", "program": "The DFT code and BoltzTraP2 26.3.1"}, "notes": ["A carrier's mass is the harmonic mean over directions.", "The distance to the next band is the least at one k-point, among the states within 0.1 eV of the edge.", "A density-of-states mass is that of one band with both spins which would hold as many carriers.", "The moments are held in their order, which a real crystal may have lost at 300 K. Another order, even of nearly the same energy, can halve or double a heavy mass.", "Values are capped at 50 mₑ. A heavier mass is only rough, and the interpolation's noise can make it far too light.", "These masses can depend strongly on the U, and with the same U two codes differed by a quarter in one of our tests. Real carriers in such a crystal may hop as small polarons, which are left out.", "Coordinates of k are in the reciprocal axes of the conventional cell.", "The remaining notes are on the crystal's structure and ground state.", "r²SCAN+U can choose the wrong magnetic order, or give one to a crystal that really has none."], "caution": "Some of these results are doubtful; see the notes after them.", "structure": {"cell": {"a": 6.034, "b": 5.799, "c": 7.596, "beta": 106.41}, "sites": [["Rb", "2e", 0.2031, 0.25, 0.4312], ["Sr", "2e", 0.2736, 0.25, 0.9491], ["Cr", "2e", 0.7285, 0.25, 0.8193], ["O", "2e", 0.9015, 0.25, 0.0394], ["O", "2e", 0.912, 0.25, 0.6868], ["O", "4f", 0.4536, 0.5204, 0.2072]], "relaxed_in": "r²SCAN+U (U = 1 eV on Cr)", "starting_structure": "a calculated one from the Alexandria database"}, "values": {"electron_mass_mₑ": 4.7, "electron_masses_by_direction_mₑ": {"along b": 3.1, "at 4° from a": 4.2, "at 4° from the normal to the ab plane": 12}, "electron_density_of_states_mass_mₑ": 2.8, "effective_density_of_conduction_states_at_300_K_per_cm3": 1.2e+20, "conduction_bottom_at": "Γ", "distance_to_the_next_conduction_band_of_its_spin_eV": 0.15, "distance_to_the_conduction_bottom_of_the_other_spin_eV": 0.8, "hole_mass_mₑ": 12, "hole_masses_by_direction_mₑ": {"along b": 4.0, "at 6° from the normal to the bc plane": "over 50", "at 6° from c": "over 50"}, "hole_density_of_states_mass_mₑ": 8.4, "effective_density_of_valence_states_at_300_K_per_cm3": 6.1e+20, "valence_top_at": "zone-boundary point k = (0, 0, 0.5)", "distance_to_the_next_valence_band_of_its_spin_eV": 0.05, "distance_to_the_valence_top_of_the_other_spin_eV": 2.4}, "ground_state": {"method": "r²SCAN+U", "program": "dft", "energy_above_hull_meV_per_atom": 56, "magnetic_order": "ferromagnetic", "kind_of_order_is_decided_in_this_method": false}, "notes_on_the_results": {"notes": ["Holes, whose edge lies at the zone-boundary point k = (0, 0, 0.5): 4.03 mₑ along b, 140 at 6° from the normal to the bc plane and 220 at 6° from c, with a harmonic mean of 11.5. Their density-of-states mass, that of one band with both spins which would hold as many carriers as all their valleys do, is 8.40 mₑ. At the edge's own wavevector, the next band of its spin lies 0.09 eV lower. Among the states within 0.1 eV of the edge, that vertical distance falls to about 0.05 eV. The other spin's edge lies about 2.40 eV lower.", "The gap of these bands, 0.54 eV, is well under HSE06's, 2.30, but HSE06 can overstate the gaps of such compounds, so either may be the nearer.", "The real crystal may be a metal, without these band edges.", "The remaining notes are on the crystal's structure and ground state.", "The magnetic order is undecided, since the lowest states are too close to rank with confidence.", "In our tests on oxides of tetravalent or pentavalent Cr, so narrow a gap in r²SCAN with a U was typically a quarter of HSE06's. So it may be several times too narrow, though the only one that we could set against measurement was too wide."], "on_the_method": {"known_error": "We have no test on magnets or on bands as narrow as its electrons' and holes', whose masses depend strongly on the functional and the U, and whose real carriers often hop as small polarons."}}, "run_times": {"this_property": ["r²SCAN+U single point with band energies, 4 runs (14 atoms, 160 k-points, spin-polarised): from 26 s (bands at 63 k-points) to 91 s (bands at 288 k-points) on 16 vCPUs (Intel Xeon), summing to 3.5 min.", "BoltzTraP2, band interpolation and Boltzmann transport (14 atoms, 4 bands, 315 irreducible k-points): 4 s on 4 vCPUs (AMD EPYC).", "Together these used 55 vCPU-minutes."]}}